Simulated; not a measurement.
{"formula": "LiPtAl2", "space_group": "Fm-3m", "property": "relaxed structure and formation energy", "method": {"name": "r²SCAN", "program": "dft", "known_error": "On alloys and other crystals with few anions or none in our tests, it missed measured formation enthalpies by 0.05 eV per atom and volumes by 1.5% on average. Its competing phases and elements may have used one too. Put on one zero, their energies agreed within 0.13 meV per atom in nine of ten, but about one magnetic run in fifty ended in another state."}, "notes": ["A learned potential took the relaxation's first steps, and DFT finished it. No distortion of lower symmetry was looked for, except any that an order of spins or orbitals brings, so the crystal may be unstable against one.", "The values with spin–orbit coupling rest on a further run, with no atom moved. All the others leave it out.", "The hull is built from a list of measured and predicted phases of these elements, in the same method. Most of those were relaxed by a learned potential and then loosely by DFT, which in a few left the potential's cell as it was.", "In our tests the cohesive energies of 22 transition metals missed by 0.4 eV per atom on average, and a compound carries its elements' errors in proportion.", "The states at the Fermi level are averaged over about 0.1 eV.", "The formation energy is relative to bcc Li, fcc Pt and fcc Al.", "Our list of phases has no other structure of this formula, so none was compared."], "structure": {"cell": {"a": 6.047}, "sites": [["Li", "4a", 0, 0, 0], ["Pt", "4b", 0.5, 0.5, 0.5], ["Al", "8c", 0.25, 0.25, 0.25]], "relaxed_in": "r²SCAN", "before_relaxation": {"source": "a measured one from the Crystallography Open Database", "space_group": "Fm-3m", "cell": {"a": 5.991}, "sites": [["Li", "4a", 0, 0, 0], ["Pt", "4b", 0.5, 0.5, 0.5], ["Al", "8c", 0.25, 0.25, 0.25]]}}, "values": {"formation_energy_eV_per_atom": -0.886, "energy_above_hull_meV_per_atom": 0, "cohesive_energy_eV_per_atom": 4.5, "band_gap_eV": 0.0, "states_at_fermi_level_per_eV_per_atom": 0.23, "unenhanced_sommerfeld_coefficient_mJ_per_K2_per_mol_of_atoms": 0.55, "density_g_per_cm3": 7.69, "volume_Å3_per_atom": 13.82, "magnetic_order": "none", "formation_energy_with_spin_orbit_eV_per_atom": -0.884, "band_gap_with_spin_orbit_eV": 0.0, "states_at_fermi_level_with_spin_orbit_per_eV_per_atom": 0.22, "dimensions_of_bonding": 3, "is_polar": false, "nearest_neighbours_Å": {"Li–Al": 2.62, "Pt–Al": 2.62}, "neighbours": {"Li": "8 Al at 2.62 Å and 6 Pt at 3.02 Å", "Pt": "8 Al at 2.62 Å and 6 Li at 3.02 Å", "Al": "4 Pt at 2.62 Å, 4 Li at 2.62 Å and 6 Al at 3.02 Å"}, "lowest_mixture_of_other_formulas": [{"formula": "Li2Pt3Al6", "space_group": "Immm", "share_of_atoms": 0.55, "formation_energy_eV_per_atom": -0.933, "structure_is_from": "our own calculations"}, {"formula": "Li3Pt2Al4", "space_group": "P-3m1", "share_of_atoms": 0.45, "formation_energy_eV_per_atom": -0.802, "structure_is_from": "Alexandria"}], "energy_above_that_mixture_meV_per_atom": -12}, "measured": ["Measured at an unlisted temperature: a = 5.991 Å (Czybulka et al., Journal of the Less-Common Metals 161, 303, 1990; COD 1523429). The relaxed volume is 2.8% larger.", "Measured: volume 13.44 Å³/atom (diffraction)."], "notes_on_the_results": {"notes": ["The relaxed crystal is itself among the listed phases, one from the Materials Project, and the Materials Project or the COD lists a sample in its space group.", "No moments survive from a start with parallel spins."]}, "run_times": {"relaxation_and_ground_state": ["r²SCAN single point, 3 runs (4 atoms): from 4 s (6×6×6 k-mesh, spin-polarised) to 6 s (8×8×8 k-mesh, spin-polarised, light settings) on 4 vCPUs (AMD EPYC), summing to 14 s.", "r²SCAN relaxation, 2 runs (4 atoms, 4 steps): 4 s (9×9×9 k-mesh) and 8 s (16×16×16 k-mesh) on 4 vCPUs (AMD EPYC).", "r²SCAN single point with band energies (4 atoms, 9×9×9 k-mesh, bands at 132 k-points): 5 s on 4 vCPUs (AMD EPYC).", "r²SCAN single point with density of states (4 atoms, 14×14×14 k-mesh): 4 s on 4 vCPUs (AMD EPYC).", "r²SCAN+SOC single point with density of states (4 atoms, 14×14×14 k-mesh): 6 s on 16 vCPUs (Intel Xeon).", "Together these used 3.9 vCPU-minutes."]}}